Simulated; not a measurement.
{"formula": "Bi2Ru2O7", "space_group": "Fd-3m", "property": "magnetocrystalline anisotropy and orbital moments", "method": {"name": "r²SCAN with spin–orbit coupling, by second variation with a local stand-in for r²SCAN's exchange–correlation kernel in the spins' response", "program": "dft", "known_error": "On 20 ferromagnetic metals in our tests, given their measured structures and orders, it had the measured easy direction for 15 and the anisotropy constant within a factor of two for 10, but another order can reverse its sign."}, "notes": ["These values belong to the calculated collinear order, which may well not be the real one, and another order would have others.", "The finest k-mesh has 1,000 points, with 154 empty bands and a smearing of 0.1 eV.", "An element's sites are numbered as they come in the structure.", "The remaining notes are on the crystal's structure and ground state.", "Without a U, r²SCAN can turn an insulating oxide or halide with moments into a metal.", "The magnetic orders were compared without spin–orbit coupling, which is strong on Ru, and can change which is lowest.", "r²SCAN can give a metal moments that are too large, or that the real one lacks, and can choose the wrong order."], "caution": "The crystal's structure or ground state is in some doubt; see the notes after the results.", "values": {"anisotropy_constant_MJ_per_m3": null}, "structure": {"origin_choice": 2, "cell": {"a": 10.333}, "sites": [["Bi", "16c", 0, 0, 0], ["Ru", "16d", 0.5, 0.5, 0.5], ["O", "8a", 0.125, 0.125, 0.125], ["O", "48f", 0.4221, 0.125, 0.125]], "relaxed_in": "r²SCAN", "starting_structure": "a calculated one from the Materials Project"}, "ground_state": {"method": "r²SCAN", "program": "dft", "energy_above_hull_meV_per_atom": 8, "magnetic_order": "antiferromagnetic"}, "notes_on_the_results": {"notes": ["None of the figures below is given as a value, since it is an oxide or a halide that comes out as a metal, which is often false and then spoils the anisotropy.", "Spin–orbit coupling is added to the collinear state by second variation. In r²SCAN the spin moments within atomic spheres are Ru ±0.97; O2 ±0.11 and 0.00 μB.", "The spins come out lying in the plane at right angles to a. Along a they cost 0.082 meV per magnetic atom more, so K = −0.190 MJ/m³, to within about 0.174 from the k-points and their smearing. The order has less symmetry than the crystal, and these directions are for one of its domains.", "Orbital moments within atomic spheres, in second variation, with the spins along a and then along [011], and positive where parallel to the atom's spin: Ru 0.055 and 0.034; O2 0.006 and 0.003 μB.", "In the calculated order, spins are opposed in 2/3 of the Ru–Ru pairs at 3.65 Å. The real crystal's pattern can be another.", "The remaining notes are on the crystal's structure and ground state.", "Two compounds that might be among its lowest competing phases, Bi₁₅Ru₁₆O₅₅ (from the Materials Project, space group Cm, with 172 atoms in its primitive cell) and Bi₁₆Ru₁₆O₅₅ (from the Materials Project, space group R-3m, with 174 atoms in its primitive cell), went uncalculated, so the energy above the hull may be too low.", "In its magnetic order, a distortion shifts atoms by up to 0.01 Å, which is averaged out in the structure that is given."]}, "run_times": {"this_property": ["r²SCAN single point with force-theorem magnetic anisotropy, 2 runs (22 atoms, 5×5×5 k-mesh, spin-polarised): 54 s and 4.3 min (10×10×10 k-mesh for the non-self-consistent bands) on 16 vCPUs.", "pymatgen, Ewald sums of magnetic dipoles: 1 s on 4 vCPUs (AMD EPYC).", "Together these used 83 vCPU-minutes."]}}